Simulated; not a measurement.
{"formula": "MgAu6Ga", "space_group": "P4/mmm", "property": "Mössbauer parameters", "of": {"nucleus": "197Au"}, "method": {"name": "r²SCAN", "program": "dft", "known_error": "Those of linear gold(I) were 11 to 38% too small, and those of square-planar gold(III) up to 1.9 mm/s off, most of all where the measured one is near zero."}, "notes": ["Spin–orbit coupling is left out, which can move the gradients at and beside Au. In our tests it moved some heavy elements' by next to nothing, and Bi's in Bi₂Se₃ by over half."], "structure": {"cell": {"a": 4.068, "c": 8.341}, "sites": [["Mg", "1a", 0, 0, 0], ["Au", "1c", 0.5, 0.5, 0], ["Au", "1d", 0.5, 0.5, 0.5], ["Au", "4i", 0, 0.5, 0.2486], ["Ga", "1b", 0, 0, 0.5]], "relaxed_in": "r²SCAN", "starting_structure": "a calculated one from the Alexandria database"}, "values": {"sites": {"Au1": {"isomer_shift_mm_per_s": null, "quadrupole_splitting_mm_per_s": -0.97, "Vzz_1e21_V_per_m2": -9.17, "asymmetry": 0, "Vzz_axis": "along c"}, "Au2": {"isomer_shift_mm_per_s": null, "quadrupole_splitting_mm_per_s": -1.15, "Vzz_1e21_V_per_m2": -10.8, "asymmetry": 0, "Vzz_axis": "along c"}, "Au3": {"isomer_shift_mm_per_s": null, "quadrupole_splitting_mm_per_s": -0.9, "Vzz_1e21_V_per_m2": -8.51, "asymmetry": 0.09, "Vzz_axis": "at right angles to c"}}}, "ground_state": {"method": "r²SCAN", "program": "dft", "energy_above_hull_meV_per_atom": 64, "magnetic_order": "none"}, "notes_on_the_results": {"notes": ["The parameters are for atoms at rest. Velocities are for the γ ray of 77.3 keV. The splitting has the sign of eQVzz, for the ground level's tabulated quadrupole moment Q of +547 mb (Stone, IAEA, INDC(NDS)-0833, 2021). A site's number counts its element's sites in the structure's order.", "At Au1 the isomer shift comes out as +0.95 mm/s.", "At Au2 the isomer shift comes out as +0.28 mm/s.", "At Au3 the isomer shift comes out as +0.51 mm/s.", "By Löwdin's projections in the DFT code, Au1's d orbitals hold 9.78 electrons, and dxy + dx²−y² − (dxz + dyz)/2 − dz² is +0.02, with z along the axis of Vzz; Au2's d orbitals hold 9.71 electrons, and dxy + dx²−y² − (dxz + dyz)/2 − dz² is −0.05, with z along the axis of Vzz; Au3's d orbitals hold 9.75 electrons, and dxy + dx²−y² − (dxz + dyz)/2 − dz² is 0.00, with z along the axis of Vzz. These counts move charge from anions to cations, so they compare only between sites with like neighbours, and to about 0.03 electron. A positive imbalance makes Vzz more positive, but uneven p orbitals, which aren't counted, often outweigh it.", "The isomer shift is against a source in Pt, from the density at the nucleus by a straight line that is fitted to the measured shifts of 12 sites. It misses those by nearly a fifth of their range, so the shift isn't given as a value."]}, "run_times": {"this_property": ["r²SCAN single point with electric field gradients (8 atoms, 2,744 k-points): 2.1 min on 4 vCPUs (Intel Xeon).", "r²SCAN single point with electric field gradients on a coarser k-mesh as a check (8 atoms, 1,280 k-points): 31 s on 4 vCPUs (Intel Xeon).", "r²SCAN single point (8 atoms, 648 k-points): 23 s on 4 vCPUs (AMD EPYC).", "Together these used 12 vCPU-minutes."]}}